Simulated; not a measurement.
{"formula": "La2Ir3AuAs4", "space_group": "P-4m2", "property": "magnetic moments under pressure", "method": {"name": "r²SCAN, from cells of slightly less and more volume with the shape and atoms relaxed, at 0 K", "program": "dft", "known_error": "In our tests of r²SCAN on three strongly magnetic metals, the net moment's fall with pressure was within 12% of the measured one in two of them, but three times too small in YFe₂, and in 29 crystals whose d ln m/d ln V was 1 or more, another meta-GGA found no magnetic order in half, and typically differed by a factor of two in the rest."}, "notes": ["The values leave out spin–orbit coupling."], "caution": "Some of these results are doubtful; see the notes after them.", "values": {"log_moment_slope_with_log_volume": null, "hydrostatic_bulk_modulus_GPa": 144}, "structure": {"cell": {"a": 4.433, "c": 9.863}, "sites": [["La", "2g", 0, 0.5, 0.2552], ["Ir", "1a", 0, 0, 0], ["Ir", "2g", 0, 0.5, 0.6103], ["Au", "1b", 0.5, 0.5, 0], ["As", "1c", 0.5, 0.5, 0.5], ["As", "1d", 0, 0, 0.5], ["As", "2g", 0, 0.5, 0.8588]], "relaxed_in": "r²SCAN", "starting_structure": "a calculated one from the Alexandria database"}, "ground_state": {"method": "r²SCAN", "program": "dft", "energy_above_hull_meV_per_atom": 88, "magnetic_order": "ferromagnetic", "kind_of_order_is_decided_in_this_method": false}, "notes_on_the_results": {"notes": ["With 2% less and more volume (steps of 0.02 in ln V), and the shape and atoms relaxed, in the same magnetic order, the pressure changes by +3.03 and −2.75 GPa, which is a bulk modulus of 144 GPa. Each 1% of volume changes a by 0.37% and c by 0.26%.", "The moments are too weak for a slope, at 0.015 μB per atom. From the squeezed cell to the stretched one, the integral of the spin density's size is 0.015, 0.015 and 0.016 μB per atom.", "Its elastic constants didn't settle whether the structure is mechanically stable, and these results are for it with its symmetry kept.", "The remaining notes are on the crystal's structure and ground state.", "The magnetic order is undecided, since the lowest states are too close to rank with confidence. DFT often gives a metal weak moments that the real one lacks, so this one's may not be real."]}, "run_times": {"this_property": ["r²SCAN relaxation in a fixed cell, 8 runs (10 atoms, 486 k-points, spin-polarised): from 32 s (2 steps) to 2.2 min (5 steps) on 16 vCPUs, summing to 11 min."]}}